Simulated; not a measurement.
{"formula": "Hf2CuAs", "space_group": "P2_1/m", "property": "electric field gradients and quadrupole couplings", "method": {"name": "r²SCAN", "program": "dft", "known_error": "In our tests on 74 crystals, 83 quadrupole couplings of various elements lay typically 10% from the measured ones, and within 25% four times in five, though small ones can be far off."}, "notes": ["The gradients are for atoms at rest. Vzz is the tensor's principal value of largest size. A coupling is the size of eQVzz/h, for the isotope's tabulated quadrupole moment Q (Stone, IAEA, INDC(NDS)-0833, 2021). A site's number counts its element's sites in the structure's order.", "Spin–orbit coupling is left out, which can move the gradients at and beside Hf. In our tests it moved some heavy elements' by next to nothing, and Bi's in Bi₂Se₃ by over half."], "caution": "Some of these results are doubtful; see the notes after them.", "values": {"sites": {"Hf1": {"Vzz_1e21_V_per_m2": 5.65, "asymmetry": 0.68, "isotope": "177Hf", "quadrupole_coupling_size_MHz": 461, "highest_NQR_line_MHz": 94.0}, "Hf2": {"Vzz_1e21_V_per_m2": 7.23, "asymmetry": 0.43, "isotope": "177Hf", "quadrupole_coupling_size_MHz": 589, "highest_NQR_line_MHz": 124}, "Cu": {"Vzz_1e21_V_per_m2": 3.66, "asymmetry": 0.92, "Vzz_axis": "along b", "isotope": "63Cu", "quadrupole_coupling_size_MHz": 19.4, "highest_NQR_line_MHz": 11.0}, "As": {"Vzz_1e21_V_per_m2": 2.93, "asymmetry": 0.23, "isotope": "75As", "quadrupole_coupling_size_MHz": 22.0, "highest_NQR_line_MHz": 11.1}}}, "structure": {"cell": {"a": 5.305, "b": 3.677, "c": 7.597, "beta": 110.33}, "sites": [["Hf", "2e", 0.2155, 0.25, 0.4239], ["Hf", "2e", 0.7282, 0.25, 0.9291], ["Cu", "2e", 0.1329, 0.25, 0.7898], ["As", "2e", 0.6331, 0.25, 0.2904]], "relaxed_in": "r²SCAN", "starting_structure": "a calculated one from the Alexandria database"}, "ground_state": {"method": "r²SCAN", "program": "dft", "energy_above_hull_meV_per_atom": 9, "magnetic_order": "none"}, "notes_on_the_results": {"notes": ["By Löwdin's projections, Cu's d orbitals hold 9.61 electrons, and dxy + dx²−y² − (dxz + dyz)/2 − dz² is 0.00, with z along the axis of Vzz. These counts move charge from anions to cations, so they compare only between sites with like neighbours, and to about 0.03 electron. A positive imbalance makes Vzz more positive, but uneven p orbitals, which aren't counted, often outweigh it.", "At Hf1, Hf2 and As, a coarser mesh of k-points may change the gradient by up to a quarter, or by 0.04 × 10²¹ V/m² where it is small.", "Where the asymmetry is near 1, Vzz's sign and axis say little."]}, "run_times": {"this_property": ["r²SCAN single point with electric field gradients, 2 runs (8 atoms): 37 s (1,350 k-points) and 68 s (2,816 k-points) on 16 vCPUs (AMD EPYC).", "r²SCAN single point (8 atoms, 630 k-points): 26 s on 16 vCPUs (AMD EPYC).", "Together these used 35 vCPU-minutes."]}}